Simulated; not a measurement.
{"formula": "Ca2Hf7O16", "space_group": "R-3", "property": "point defect", "of": {"defect": "N on O's site", "site": ["O", "6c", 0, 0, 0.4263]}, "method": {"name": "HSE06 supercell at one k-point, with the atoms held where r²SCAN left them after a search in PBEsol, and corrected for its size", "program": "VASP 6.6.1, with our DFT code for the band gap and the permittivities, and pydefect 0.10.1 for the correction"}, "notes": ["The remaining notes are on the crystal's structure and ground state.", "The gap in r²SCAN is typically 20 to 30% too narrow, by our tests."], "caution": "Some of these results are doubtful; see the notes after them.", "structure": {"cell": {"a": 6.327, "c": 26.355}, "sites": [["Ca", "6c", 0, 0, 0.3333], ["Hf", "3a", 0, 0, 0], ["Hf", "18f", 0.0016, 0.3725, 0.8859], ["O", "6c", 0, 0, 0.238], ["O", "6c", 0, 0, 0.4263], ["O", "18f", 0.0076, 0.2882, 0.9596], ["O", "18f", 0.0135, 0.2876, 0.1361]], "relaxed_in": "r²SCAN", "starting_structure": "a calculated one from the Materials Project"}, "values": {"host_band_gap_eV": 5.98, "stable_charges": [3, 2, 1, -1], "further_charges_may_be_stable": true, "transition_levels": [{"charges": "+3/+2", "above_valence_band_eV": 1.12, "below_conduction_band_eV": 4.85}, {"charges": "+2/+1", "above_valence_band_eV": 1.85, "below_conduction_band_eV": 4.12}, {"charges": "+1/-1", "above_valence_band_eV": 2.06, "below_conduction_band_eV": 3.92}]}, "ground_state": {"method": "r²SCAN", "program": "our DFT code", "energy_above_hull_meV_per_atom": 3, "magnetic_order": "none"}, "notes_on_the_results": {"notes": ["Charges from +3 to −1 were calculated, in a supercell of 75 atoms whose images lie 9.5 Å apart. There, at one mean-value k-point, away from Γ, VASP relaxed 20 defect structures with PBEsol, and then, with r²SCAN, the best at each charge that the defect held. A relaxation stops, often at its first step in the second functional, once it is predicted to gain under 4 meV more in the first or 8 meV in the second, and that gain is counted. One that runs out of steps may have up to 50 meV left. The size correction (after Kumagai and Oba) uses a static permittivity of 18.3 to 18.9 by axis. Of three sites it is on the one that is lowest at a charge of −1, by 0.12 and 0.44 eV in PBEsol. Its other charges were started only there, and on another site its levels may differ. Of the four sites that O has, only three were calculated.", "VASP then ran HSE06 on five of the defect's structures and on the perfect cell, with the atoms held. Those are the states that were stable in r²SCAN or might become so, and the hybrid hasn't tested any other charge. The valence-band top is the perfect cell's highest level, moved by r²SCAN's step from its k-point to the true top, and the gap of 6.0 eV is HSE06's by our DFT code. These values leave out spin–orbit coupling, which hardly changes the ground state's gap.", "As the Fermi level rises through the gap, the defect's charge goes from +3 to +2, then +1, then −1. (+3/+2) lies 1.12 eV above the valence-band top and 4.85 eV below the conduction-band bottom. (+2/+1) lies 1.85 eV above the valence-band top and 4.12 eV below the conduction-band bottom. (+1/−1) lies 2.06 eV above the valence-band top and 3.92 eV below the conduction-band bottom. It takes more than one electron at once (negative U), and there the charge 0 lies 0.62 eV higher.", "Counting from the valence-band top, the study from r²SCAN's energies, in the same gap, has (+3/+2) at 0.97 eV; (+2/+1) at 1.74 eV; (+1/−1) at 1.92 eV.", "At a charge of −1, it has 3 Hf at 2.03 Å, 1 Ca at 2.39 Å and 3 O at 2.59 Å, where O had 3 Hf at 2.08 Å, 1 Ca at 2.45 Å and 3 O at 2.51 Å. At a charge of +1, it has 1 O at 1.49 Å and 2 Hf at 2.07 Å, where O had 3 Hf at 2.08 Å, 1 Ca at 2.45 Å and 3 O at 2.51 Å (of which 1 Ca is now 3.86 Å away, 1 Hf is now 3.42 Å away and 2 O are now 2.77 to 2.93 Å away), and lies 1.6 Å off the site. At a charge of +2, with one unpaired electron and 67% of the atoms' spin on one N, it has 1 O at 1.37 Å, 1 Hf at 2.12 Å and 1 Ca at 2.27 Å, where O had 3 Hf at 2.08 Å, 1 Ca at 2.45 Å and 3 O at 2.51 Å (of which 2 Hf are now 3.61 Å away and 3 O are now 2.85 to 3.93 Å away), and lies 1.9 Å off the site. At a charge of +3, it has 2 O at 1.42 to 1.51 Å and 2 Hf at 2.08 to 2.25 Å, where O had 3 Hf at 2.08 Å, 1 Ca at 2.45 Å and 3 O at 2.51 Å (of which 1 Ca is now 2.83 Å away, 1 Hf is now 3.52 Å away and 2 O are now 3.03 to 3.08 Å away), and lies 1.3 Å off the site.", "No charge more positive than +3 was calculated, though it may reach one, so a level may be missing. Only the nearest neighbours are listed, so longer bonds may be left out.", "HSE06 often makes so wide a gap too narrow, by a few tenths of an eV or, in the widest, by over 2 eV, so levels may lie further from one edge or both than is given, and one just inside the true gap may be missed."], "on_the_method": {"known_error": "Only two deep acceptors' levels were checked, which were 0.06 and 0.13 eV deeper than measured."}}, "run_times": {"this_property": ["Our DFT code, r²SCAN single point (25 atoms, 32 k-points): 12 s on 4 vCPUs (Intel Xeon 6975P-C).", "Our DFT code, HSE06 single point with band energies (25 atoms, 25 k-points, bands at 2 k-points): 86 s on 16 vCPUs (AMD EPYC).", "Our DFT code, r²SCAN single point with band energies (25 atoms, 81 k-points, bands at 4 k-points): 24 s on 4 vCPUs (Intel Xeon 6975P-C).", "Our DFT code, r²SCAN DFPT Γ-point phonons, permittivity and Born charges with their ground state (25 atoms, 32 k-points, further k-points of its own for the field's response): 3.0 min on 4 vCPUs (AMD EPYC 9R45).", "pydefect, finite-size charge corrections, 25 runs: 2 to 3 s each on 4 vCPUs (AMD EPYC), summing to 58 s.", "Its runs, timed or not, include those on the perfect crystal, and the semilocal search for the defect's structures."]}}